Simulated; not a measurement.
{"formula": "NbMnSi", "space_group": "Pnma", "property": "magnetic moments under pressure", "method": {"name": "r²SCAN, from cells of slightly less and more volume with the shape and atoms relaxed, at 0 K", "program": "dft", "known_error": "In our tests of r²SCAN on three strongly magnetic metals, the net moment's fall with pressure was within 12% of the measured one in two of them, but three times too small in YFe₂, and in 29 crystals whose d ln m/d ln V was 1 or more, another meta-GGA found no magnetic order in half, and typically differed by a factor of two in the rest."}, "notes": ["r²SCAN can give V, Cr or Mn moments that are too large, or that the real metal lacks, and may then make it far too soft. In one test, on ten metals in which a third or more of the atoms were of those elements and had at least 1 μB, three bulk moduli were 24 to 43% below the measured ones, and the rest within 18%.", "The remaining notes are on the crystal's structure and ground state.", "r²SCAN can give a metal moments that are too large, or that the real one lacks, and can choose the wrong order."], "values": {"log_moment_slope_with_log_volume": 1.93, "hydrostatic_bulk_modulus_GPa": 184}, "structure": {"cell": {"a": 6.351, "b": 3.545, "c": 7.521}, "sites": [["Nb", "4c", 0.0356, 0.25, 0.1737], ["Mn", "4c", 0.137, 0.25, 0.5619], ["Si", "4c", 0.2629, 0.25, 0.8703]], "relaxed_in": "r²SCAN", "starting_structure": "a calculated one from the Open Quantum Materials Database"}, "ground_state": {"method": "r²SCAN", "program": "dft", "energy_above_hull_meV_per_atom": 0, "magnetic_order": "ferromagnetic"}, "notes_on_the_results": {"notes": ["With 2% less and more volume (steps of 0.02 in ln V), and the shape and atoms relaxed, in the same magnetic order, the pressure changes by +3.88 and −3.47 GPa, which is a bulk modulus of 184 GPa. Each 1% of volume changes a by 0.30%, b by 0.36% and c by 0.35%.", "The integral of the spin density's size, which is 1.00 μB per atom, changes by −3.70% when squeezed and by +4.03% when stretched, so d ln m/d ln V is 1.93. The net moment changes by −0.024 and +0.028 μB per formula unit."]}, "run_times": {"this_property": ["r²SCAN relaxation in a fixed cell, 6 runs (12 atoms, 540 k-points, spin-polarised): from 19 s (3 steps) to 38 s (2 steps) on 16 vCPUs, summing to 2.9 min."]}}